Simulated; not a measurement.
{"material": "amorphous SiO₂/largely crystalline HfO₂ with an oxide layer of 50% Dy and 50% La, at 3.6×10¹⁴ cations/cm²", "family": "thinner and thicker dipole layers between amorphous silica and largely crystalline hafnia", "design": {"dopant": "La", "codopant": "Dy", "share": 50, "cations": 4}, "added_cations_1e14_per_cm2": {"Dy": 1.81, "La": 1.81}, "method": "Learned potentials made this structure. NEP89 quenched the two films, and PET-MAD relaxed them, and then, with every mass set to 25 u, melted the middle of the stack at 5000 K, held it at 3200 K for 4.5 ps, cooled it to 1400 K in 9 ps and then to 100 K, and relaxed it. r²SCAN in our DFT code at 500 eV (PAW, Γ point, dipole correction) then relaxed it for up to 12 steps, towards 0.12 eV/Å. Atoms tagged 0 stayed where the potentials put them, and those tagged 2 moved as one body. The undoped stacks' and crystalline oxides' values were calculated beforehand in our DFT code, with the same PAW files. A threshold shift is the vacuum step of a blank, which is the same stack with a layer of HfO₂, less this stack's. The learned potential is poor for open 4f shells, so it melted Y in place of Dy, and only the DFT relaxation tells the two apart. There Dy is trivalent, with its 4f electrons held in the core, so their levels are left out of the gap. The blank's layer has as many cations as this one. What HSE06 adds to the blank is taken from a blank with eight. No cell was tested for whether bonds still join the silica to the hafnia.", "check_against_measurements": "At this dose the method failed its check. With La, Al and Y, mean shifts from the blank were 0.165 V off, where predicting no shift gives 0.166, though the three came out in the measured order. From the stack with no layer, which wasn't the check's zero, they were 0.05 V off. The measured values were interpolated or scaled from other doses, and the other elements and quantities are unchecked at this one. Measured with Dy alone, in other stacks: about −0.25 V from a 1 nm cap, of which an unknown share reached the interface (Van Elshocht et al., Journal of Vacuum Science and Technology B 27, 209, 2009). Measured with La alone, in other stacks: −55 mV for each 10¹⁴/cm² (Suarez-Segovia et al., IEEE Electron Device Letters), and −0.35 V from a cap of unknown dose (Sato et al., VLSI Symposium 2008).", "limits": "There is no silicon channel, gate metal or fixed charge, and the layer was put at the interface by hand. The potentials have no explicit long-range electrostatics. PET-MAD's energies favour large dipoles more than r²SCAN's do, so it probably exaggerates differences between layers. The slab's free faces can set its gap. The melt's height is fixed by an assumed volume for each oxide, which the added thickness mostly repeats.", "note": "This is one small glass. Its step scatters from glass to glass by 0.6 to 1.2 V, depending on the layer, so only the mean of many is a prediction. A state's shares are as our DFT code divides it among the atoms, and another division would give other shares.", "caution": "Some of these results are doubtful; see the notes after them.", "zero_of_the_shifts": "The blank only adds HfO₂ to HfO₂, which should shift nothing, yet its vacuum step lies 0.21 ± 0.05 V from that of the stack with no layer, for an unknown cause. So the zero of these shifts is unsure by about that much, and those from the blank were mostly more negative than the measured ones.", "threshold_shift_of_all_cells_V": {"mean": -0.312, "standard_error": 0.072, "cells": 128, "mean_from_the_stack_with_no_layer": -0.099}, "r2SCAN": {"vacuum_step_hafnia_less_silica_eV": -1.833, "slab_gap_eV": 3.751, "highest_filled_state_shares": {"O": 0.94, "Si": 0.02, "Hf": 0.02, "La": 0.02, "Dy": 0.01}, "lowest_empty_state_shares": {"O": 0.39, "Si": 0.0, "Hf": 0.61, "La": 0.0, "Dy": 0.0}, "threshold_shift_V": 0.563, "largest_force_left_eV_per_angstrom": 0.074, "dopants": {"Dy": {"effective_coordination_number": 4.92, "oxygen_bond_angstrom": 2.271, "share_of_its_oxygens_on_Si": 0.5, "share_of_its_oxygens_on_Hf": 0.67}, "La": {"effective_coordination_number": 5.13, "oxygen_bond_angstrom": 2.446, "share_of_its_oxygens_on_Si": 0.6, "share_of_its_oxygens_on_Hf": 0.5}}, "Si_O_Si_bridges": 42, "oxygens_on_one_Si": 12, "O_O_bonds": 0}, "structure_from_the_learned_potentials": {"cell_angstrom": [10.5, 10.5, 28.0], "elements": "O O Si Si O O O O O Si O O O Si Si Si O O Si O Si O O Si O Si O Si O O O O O O O Si Si O Si O Si Si Si O O O Si Si O Si O O O O Si O O Si O O O O O O Si O O O O O Si O Hf O O O O Hf Hf Hf O O O O O Hf O Hf O Hf O O O O Hf Hf O O Hf O O O Hf Hf Hf O O O O Hf O O Hf O O Hf Hf O O O O O O O O Hf O Hf O O O O Hf O O O Hf Hf O Hf O O Hf O O La O Dy O O Dy La O O", "tags": "0101110001010011111010110011101101100000001000010100000110111011010100112212122211112121211122221212111212221122211211221221111211121221222112121111111111", "positions_angstrom": [[4.548, 9.423, 6.274], [9.791, 3.478, 9.354], [1.286, 8.733, 8.883], [0.254, 2.215, 9.786], [5.178, 3.757, 12.382], [3.72, 2.186, 10.93], [8.358, 1.677, 8.445], [8.595, 7.397, 7.738], [8.01, 4.345, 7.55], [3.839, 6.396, 10.235], [7.079, 8.586, 5.785], [10.062, 1.008, 10.588], [4.397, 6.359, 8.661], [4.321, 5.8, 7.165], [5.756, 8.824, 14.867], [3.71, 3.05, 12.33], [9.392, 8.955, 10.225], [9.511, 2.354, 13.501], [8.82, 5.522, 11.51], [0.946, 1.65, 8.427], [9.387, 7.58, 9.233], [2.76, 8.645, 8.196], [5.887, 1.222, 9.656], [5.943, 4.491, 11.124], [8.089, 6.135, 5.558], [7.242, 4.876, 6.205], [7.142, 8.127, 14.319], [4.665, 2.31, 9.628], [4.823, 9.498, 13.73], [6.336, 0.711, 5.303], [3.334, 7.687, 11.041], [2.49, 5.364, 10.267], [6.229, 2.314, 7.342], [6.801, 1.895, 13.982], [5.206, 5.926, 11.036], [0.662, 1.818, 6.816], [0.393, 9.435, 6.209], [3.767, 2.085, 8.276], [6.037, 2.273, 5.744], [2.039, 2.406, 6.24], [8.977, 3.139, 8.013], [6.831, 1.205, 8.342], [10.489, 9.988, 10.991], [0.237, 0.528, 5.91], [6.647, 10.227, 7.722], [4.456, 2.57, 5.604], [3.451, 2.866, 6.859], [8.497, 7.213, 14.173], [1.895, 8.942, 5.767], [1.492, 4.531, 11.243], [9.952, 2.892, 6.731], [6.951, 3.549, 5.233], [3.434, 4.455, 7.141], [9.718, 8.455, 5.615], [8.378, 7.651, 6.15], [5.46, 3.729, 9.751], [1.253, 3.005, 10.747], [3.227, 8.516, 6.622], [0.508, 9.999, 12.52], [10.486, 5.123, 11.736], [3.809, 3.526, 18.806], [3.613, 6.975, 6.294], [7.576, 4.462, 11.246], [4.809, 7.872, 15.834], [6.135, 9.835, 6.224], [8.767, 6.439, 10.183], [0.512, 7.299, 9.06], [8.309, 6.201, 12.885], [0.296, 9.447, 7.822], [5.799, 5.492, 6.599], [8.287, 2.14, 14.527], [1.4, 9.601, 10.222], [1.498, 0.066, 21.238], [5.332, 8.82, 20.758], [8.558, 6.37, 15.596], [0.129, 0.07, 22.71], [6.271, 1.905, 16.983], [9.335, 1.816, 22.338], [1.497, 7.066, 21.236], [9.335, 8.814, 22.34], [4.135, 10.36, 18.238], [1.494, 3.691, 15.252], [8.7, 0.873, 15.543], [1.813, 8.692, 17.182], [5.378, 7.069, 22.716], [7.786, 6.758, 17.425], [8.189, 0.066, 22.766], [4.947, 5.279, 18.608], [2.61, 1.816, 20.954], [0.113, 5.534, 18.623], [4.119, 7.241, 18.393], [6.346, 3.535, 19.101], [0.13, 7.069, 22.711], [8.189, 3.566, 22.765], [4.082, 8.815, 22.342], [6.746, 7.066, 21.243], [8.788, 4.956, 18.097], [0.082, 5.322, 20.753], [2.493, 0.165, 17.024], [7.858, 1.816, 20.954], [2.539, 10.415, 15.106], [9.537, 10.22, 18.08], [7.528, 3.584, 17.283], [1.497, 3.566, 21.237], [5.466, 8.786, 18.631], [8.189, 7.065, 22.767], [5.378, 0.068, 22.715], [7.858, 5.317, 20.953], [3.425, 1.991, 13.487], [5.005, 1.857, 18.577], [7.86, 8.815, 20.954], [5.378, 3.568, 22.717], [4.082, 5.316, 22.343], [2.474, 4.169, 12.515], [0.96, 3.576, 18.793], [4.082, 1.815, 22.343], [7.704, 0.245, 17.153], [6.523, 6.943, 19.161], [0.083, 8.82, 20.754], [5.332, 5.321, 20.759], [1.353, 7.04, 19.229], [0.129, 3.567, 22.709], [2.937, 3.567, 22.765], [2.285, 6.976, 14.654], [8.29, 3.475, 15.498], [10.438, 1.594, 18.607], [9.528, 7.339, 18.26], [6.747, 0.065, 21.243], [6.516, 0.157, 19.079], [8.625, 2.076, 18.112], [6.334, 5.286, 17.128], [2.937, 0.066, 22.765], [3.057, 7.072, 16.513], [0.082, 1.821, 20.752], [2.611, 8.816, 20.95], [1.376, 0.099, 19.102], [9.334, 5.316, 22.339], [6.746, 3.566, 21.243], [5.331, 1.821, 20.759], [2.33, 3.589, 17.044], [1.066, 1.639, 16.952], [2.936, 7.066, 22.764], [0.382, 8.77, 18.632], [2.61, 5.316, 20.952], [1.139, 5.704, 16.918], [0.993, 1.611, 14.1], [6.152, 10.114, 15.806], [0.491, 5.719, 14.794], [7.187, 8.69, 17.473], [10.041, 7.628, 14.052], [5.013, 1.222, 14.809], [2.642, 8.719, 12.984], [3.653, 5.164, 16.895], [3.649, 1.967, 16.777]]}, "structure_after_r2SCAN": {"cell_angstrom": [10.5, 10.5, 28.0], "elements": "O O Si Si O O O O O Si O O O Si Si Si O O Si O Si O O Si O Si O Si O O O O O O O Si Si O Si O Si Si Si O O O Si Si O Si O O O O Si O O Si O O O O O O Si O O O O O Si O Hf O O O O Hf Hf Hf O O O O O Hf O Hf O Hf O O O O Hf Hf O O Hf O O O Hf Hf Hf O O O O Hf O O Hf O O Hf Hf O O O O O O O O Hf O Hf O O O O Hf O O O Hf Hf O Hf O O Hf O O La O Dy O O Dy La O O", "tags": "0101110001010011111010110011101101100000001000010100000110111011010100112212122211112121211122221212111212221122211211221221111211121221222112121111111111", "positions_angstrom": [[4.548, 9.423, 6.274], [9.795, 3.434, 9.375], [1.286, 8.733, 8.883], [0.21, 2.119, 9.789], [5.208, 3.696, 12.389], [3.73, 2.163, 10.935], [8.358, 1.677, 8.445], [8.595, 7.397, 7.738], [8.01, 4.345, 7.55], [3.824, 6.267, 10.199], [7.079, 8.586, 5.785], [9.978, 0.895, 10.517], [4.397, 6.359, 8.661], [4.321, 5.8, 7.165], [5.938, 8.403, 14.771], [3.742, 2.98, 12.36], [9.325, 8.843, 10.226], [9.562, 2.054, 13.15], [8.88, 5.336, 11.36], [0.946, 1.65, 8.427], [9.385, 7.51, 9.209], [2.76, 8.645, 8.196], [5.888, 1.214, 9.657], [5.943, 4.431, 11.109], [8.089, 6.135, 5.558], [7.242, 4.876, 6.205], [7.395, 7.781, 14.314], [4.659, 2.288, 9.623], [4.962, 8.989, 13.632], [6.336, 0.711, 5.303], [3.192, 7.518, 10.956], [2.547, 5.143, 10.179], [6.229, 2.314, 7.342], [6.869, 1.329, 13.535], [5.189, 5.864, 11.043], [0.662, 1.818, 6.816], [0.393, 9.435, 6.209], [3.767, 2.085, 8.276], [6.037, 2.273, 5.744], [2.039, 2.406, 6.24], [8.977, 3.139, 8.013], [6.831, 1.205, 8.342], [10.404, 9.892, 10.962], [0.237, 0.528, 5.91], [6.647, 10.227, 7.722], [4.456, 2.57, 5.604], [3.451, 2.866, 6.859], [8.791, 6.951, 14.012], [1.895, 8.942, 5.767], [1.535, 4.356, 11.172], [9.952, 2.892, 6.731], [6.951, 3.549, 5.233], [3.434, 4.455, 7.141], [9.718, 8.455, 5.615], [8.378, 7.651, 6.15], [5.428, 3.715, 9.729], [1.25, 2.815, 10.784], [3.227, 8.516, 6.622], [0.388, 9.843, 12.493], [10.545, 4.969, 11.649], [4.04, 3.044, 18.508], [3.613, 6.975, 6.294], [7.576, 4.339, 11.163], [5.071, 7.528, 15.901], [6.135, 9.835, 6.224], [8.827, 6.264, 10.053], [0.512, 7.299, 9.06], [8.427, 6.059, 12.713], [0.296, 9.447, 7.822], [5.799, 5.492, 6.599], [8.306, 1.732, 14.108], [1.353, 9.579, 10.232], [1.733, -0.413, 20.883], [5.568, 8.341, 20.404], [8.968, 5.968, 15.33], [0.365, -0.409, 22.356], [6.46, 1.485, 16.659], [9.57, 1.336, 21.984], [1.732, 6.587, 20.882], [9.57, 8.335, 21.986], [4.328, 9.882, 17.955], [1.54, 3.302, 15.092], [8.848, 0.517, 15.155], [1.982, 8.253, 16.86], [5.613, 6.59, 22.362], [8.031, 6.297, 17.11], [8.425, -0.414, 22.412], [5.181, 4.799, 18.291], [2.845, 1.337, 20.6], [0.33, 5.065, 18.293], [4.301, 6.715, 18.201], [6.584, 3.075, 18.764], [0.366, 6.59, 22.357], [8.425, 3.087, 22.411], [4.317, 8.336, 21.987], [6.982, 6.587, 20.888], [9.051, 4.468, 17.676], [0.318, 4.843, 20.399], [2.697, -0.304, 16.748], [8.093, 1.337, 20.6], [2.699, 10.03, 14.807], [9.768, 9.775, 17.709], [7.712, 3.137, 16.925], [1.732, 3.087, 20.883], [5.683, 8.294, 18.164], [8.424, 6.586, 22.413], [5.613, -0.411, 22.361], [8.094, 4.838, 20.599], [3.48, 1.896, 13.493], [5.23, 1.368, 18.25], [8.095, 8.336, 20.6], [5.614, 3.089, 22.362], [4.317, 4.836, 21.988], [2.482, 4.104, 12.503], [1.202, 3.106, 18.462], [4.318, 1.336, 21.989], [7.926, -0.174, 16.821], [6.75, 6.486, 18.8], [0.318, 8.341, 20.4], [5.567, 4.842, 20.405], [1.59, 6.582, 18.874], [0.365, 3.088, 22.355], [3.172, 3.088, 22.411], [2.552, 6.576, 14.471], [8.185, 3.068, 15.056], [10.641, 1.13, 18.278], [9.698, 6.844, 18.1], [6.982, -0.414, 20.889], [6.741, -0.315, 18.707], [8.854, 1.633, 17.732], [6.558, 4.854, 16.796], [3.173, -0.413, 22.411], [3.196, 6.586, 16.37], [0.318, 1.342, 20.398], [2.846, 8.337, 20.596], [1.582, -0.376, 18.76], [9.569, 4.837, 21.985], [6.981, 3.087, 20.888], [5.566, 1.342, 20.404], [2.57, 3.098, 16.765], [1.269, 1.163, 16.634], [3.172, 6.587, 22.41], [0.554, 8.296, 18.308], [2.845, 4.837, 20.598], [1.363, 5.361, 16.615], [0.924, 1.239, 14.008], [6.277, 9.74, 15.658], [0.763, 5.319, 14.474], [7.509, 8.24, 17.144], [10.336, 7.376, 13.824], [5.09, 0.722, 14.458], [2.505, 8.399, 12.933], [3.86, 4.677, 16.596], [3.849, 1.478, 16.5]]}, "notes_on_the_results": {"known_limit": "Where our DFT code holds a lanthanide's 4f shell in the core, it uses pslibrary's PAW files with an added f projector. That projector was set by agreement with VASP, so a repeat in VASP isn't wholly independent. "}, "run_times": ["melt and quench of 2 cells with the learned potential PET-MAD, 64 runs (154 atoms): 1,974 to 5,751 s each on 4 vCPUs (AMD EPYC, Intel Xeon).", "r²SCAN relaxation in our DFT code, 128 runs (154 atoms): 101 to 719 s each on 16 vCPUs (AMD EPYC, Intel Xeon).", "HSE06 single point in our DFT code, 4 runs (154 atoms): 476 to 935 s each on 16 vCPUs (AMD EPYC, Intel Xeon)."]}